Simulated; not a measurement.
{"formula": "CaAg8Zn2", "space_group": "C2/m", "property": "Bader charges", "method": {"name": "r²SCAN, with Bader's analysis of the density", "program": "our DFT code", "known_error": "In our tests on over 100 crystals, our DFT code's and VASP's mean charges of an element differed by 0.01 e in the median, and by about 0.3 e at most, in perchlorates, where our DFT code's match a calculation with all the electrons."}, "notes": ["Sites are numbered by element in the order of the structure's list, and are given only where an element's atoms differ by 0.05 e or more.", "A Bader charge is not an oxidation state: in a salt it's usually smaller, and in an alloy it also counts how the atoms share the space.", "Our own script averages the atoms' charges, and gives any maximum of the density on a bond between two like atoms of a non-metal or metalloid to those atoms.", "Electrons between the atoms, as in an electride, count as an atom's unless the density has a maximum there."], "structure": {"cell": {"a": 14.528, "b": 4.213, "c": 6.746, "beta": 109.6}, "sites": [["Ca", "2a", 0, 0, 0], ["Ag", "4i", 0.1013, 0, 0.4747], ["Ag", "4i", 0.1867, 0, 0.9212], ["Ag", "4i", 0.3499, 0, 0.7742], ["Ag", "4i", 0.4505, 0, 0.28], ["Zn", "4i", 0.2741, 0, 0.3476]], "relaxed_in": "r²SCAN", "starting_structure": "a calculated one from the Alexandria database"}, "values": {"mean_charges_e": {"Ca": 1.36, "Ag": -0.25, "Zn": 0.3}, "charges_of_unlike_sites_e": {"Ag1": -0.19, "Ag2": -0.19, "Ag3": -0.35, "Ag4": -0.25}, "mean_basin_volumes_Å3": {"Ca": 12.6, "Ag": 19.3, "Zn": 13.7}}, "ground_state": {"method": "r²SCAN", "program": "our DFT code", "energy_above_hull_meV_per_atom": 59, "magnetic_order": "none"}, "run_times": {"this_property": ["Our DFT code, r²SCAN single point with Bader charges (11 atoms, 450 k-points): 37 s on 16 vCPUs (Intel Xeon)."]}}